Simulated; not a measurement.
{"material": "amorphous C₅₁H₂₈Si₂₁ at 2.037 g/cm³", "family": "covalent amorphous films", "design": {"base": "C", "second": "H", "second_percent": 28, "third": "Si", "third_percent": 21, "fourth": null, "fourth_percent": 0, "packing": 82}, "nominal_atomic_percent": {"C": 51.0, "H": 28.0, "Si": 21.0}, "method": "One cell of this glass, which learned potentials quenched from the melt and DFT then relaxed. One cell's values scatter about the glass's. Springs hindered gas molecules from forming while it was hot, and where there is Si they also hinder any O from bonding to C or H. The density is an input. So fast a quench leaves far more dangling bonds than a real film has, and the composition may really crystallise or unmix. VASP then calculated the cells in r²SCAN+rVV10 at one k-point, without spin. A cell counts as relaxed if no force is over 0.15 eV/Å. A learned potential proposes how the ions follow a strain or a field, and directions in which it slides are pinned. That can leave one cell's modulus a fifth too high. The moduli are Voigt's averages, an upper bound. Neighbours are counted within 0.4 Å of the sum of their covalent radii but not across four-membered rings, and their means are over the atoms other than hydrogen. The mean bond length averages each kind of bond's median, and leaves out bonds to hydrogen. The formation energy is from the elements' crystals and molecules, whose runs had their own cutoff and k-meshes, with no correction. The electrons' responses are plain r²SCAN's. The spectrum is of independent electrons on a finer mesh, with the empty bands raised by HSE06's shift. The index is at 633 nm, from ε∞ in a finite field, with that spectrum's dispersion. A defect's absorption can pull a cell's index below √ε∞.", "check_against_measurements": {"summary": "Against measurements on deposited films, at their measured densities, this method's mean error, and its root-mean-square error in a change, were: Young's modulus 15% high and 31% (9 cases, and 4 with no value); index 31% high and 76% (10 cases, and 7 with no value); dielectric constant κ 4% low and 23% (13 cases, and 1 with no value). Over amorphous materials of all sorts, they were 1% high and 2% for 50 bond lengths, and 1% high and 13% for 53 coordination numbers. The index did no better than predicting no change. No formation energy or thermal conductivity was compared.", "properties": {"Young's modulus": {"bar": "missed, with an error in a change of 31%, against a bar of 22% and 143% for predicting no change", "least_change_taken_as_resolved": "37%"}, "dielectric constant κ": {"bar": "missed, with an error in a change of 23%, against a bar of 15% and 40% for predicting no change", "least_change_taken_as_resolved": "27%"}, "mean bond length": {"bar": "missed, with an error in a change of 2.7% among films, against a bar of 2% and 22% for predicting no change", "least_change_taken_as_resolved": "4%"}, "mean coordination number": {"bar": "missed, with an error in a change of 13% (15% among films), against a bar of 10% and 69% for predicting no change", "least_change_taken_as_resolved": "17%"}}, "failed": {"refractive index": "an error in a change of 76%, against a bar of 3.5% and 18% for predicting no change"}}, "caution": "Some of these results are doubtful; see the notes after them.", "atoms_in_the_cell": {"C": 63, "H": 34, "Si": 26}, "density_g_per_cm3": 2.037, "youngs_modulus_gpa": 132.563, "mean_coordination": 3.64, "mean_bond_length_angstrom": 1.778, "formation_energy_ev_per_atom": 0.211, "pressure_gpa": -3.897, "bulk_modulus_gpa": 72.049, "shear_modulus_gpa": 55.542, "hse06_gap_between_levels_at_gamma_ev": 0.243, "failures": ["It gave no response to a field. Its gap in r²SCAN is under 0.25 eV, which is too narrow for a finite field."], "structure_from_the_learned_potential": {"cubic_cell_side_angstrom": 10.743, "positions_angstrom": {"C": [[8.818, 1.058, 0.983], [3.211, 6.291, 7.427], [5.815, 7.187, 10.6], [1.929, 1.969, 2.376], [0.064, 5.833, 6.078], [7.086, 5.107, 8.506], [6.658, 8.457, 2.868], [8.35, 6.256, 1.034], [4.371, 10.52, 1.237], [10.238, 1.236, 0.689], [2.216, 0.373, 10.263], [4.196, 2.039, 8.423], [6.593, 1.082, 2.314], [4.943, 10.632, 4.239], [7.544, 9.237, 10.496], [9.175, 7.286, 4.921], [6.264, 1.312, 9.997], [3.905, 10.593, 5.14], [2.025, 3.347, 10.509], [9.95, 7.047, 3.782], [2.207, 5.186, 5.265], [0.297, 5.224, 7.303], [9.659, 6.712, 6.144], [2.705, 8.032, 0.111], [10.204, 5.888, 8.365], [1.41, 9.886, 2.024], [10.192, 4.134, 1.386], [5.476, 5.159, 1.651], [7.176, 8.09, 7.616], [0.39, 6.127, 9.717], [3.404, 5.832, 8.95], [7.116, 4.514, 7.143], [8.539, 7.878, 8.054], [8.821, 0.187, 8.708], [6.857, 3.037, 7.265], [7.944, 0.889, 7.736], [2.902, 3.13, 2.483], [4.052, 5.282, 1.179], [1.577, 8.325, 7.944], [1.453, 4.359, 7.643], [0.927, 5.794, 4.932], [2.577, 4.931, 6.728], [3.063, 4.855, 4.273], [8.072, 1.299, 2.115], [2.602, 7.657, 7.086], [8.057, 2.238, 7.582], [3.097, 8.393, 6.02], [6.547, 4.47, 9.56], [9.408, 6.941, 7.515], [0.461, 6.378, 3.703], [0.666, 9.827, 4.53], [4.695, 9.548, 8.997], [1.081, 10.47, 3.247], [6.646, 0.338, 7.272], [2.872, 9.769, 5.636], [7.722, 4.308, 3.566], [1.532, 10.567, 5.581], [6.663, 8.063, 6.328], [10.575, 8.994, 10.292], [1.472, 1.107, 3.535], [1.253, 2.776, 7.829], [1.703, 1.18, 4.877], [1.142, 6.409, 2.315]], "H": [[8.925, 2.763, 7.966], [7.498, 6.099, 8.615], [9.611, 7.508, 2.862], [5.585, 8.174, 6.283], [4.124, 5.011, 8.832], [2.09, 2.071, 5.349], [3.743, 0.855, 5.556], [9.42, 5.204, 8.731], [5.706, 5.973, 4.338], [1.016, 10.643, 6.541], [6.715, 10.041, 7.014], [9.748, 0.754, 8.828], [0.602, 8.307, 7.434], [1.216, 2.252, 6.881], [8.112, 9.791, 4.809], [8.165, 4.861, 4.4], [3.25, 8.059, 2.817], [3.434, 4.252, 6.711], [6.292, 2.659, 6.414], [3.928, 7.944, 5.482], [10.193, 8.512, 0.461], [4.208, 6.317, 6.973], [5.854, 7.719, 3.025], [8.067, 4.736, 6.648], [6.354, 5.024, 6.538], [0.254, 2.664, 8.261], [8.626, 1.605, 3.003], [4.166, 9.137, 8.129], [10.348, 10.045, 4.709], [0.789, 8.749, 4.549], [4.018, 2.316, 7.378], [6.332, 0.835, 6.357], [7.811, 3.25, 3.811], [1.814, 9.395, 7.968]], "Si": [[2.616, 5.114, 2.485], [5.64, 10.084, 2.641], [10.427, 5.817, 0.733], [7.625, 8.388, 4.712], [3.633, 3.418, 0.805], [4.004, 6.663, 10.559], [2.65, 0.48, 1.401], [0.542, 2.709, 1.05], [1.194, 7.836, 9.703], [5.349, 1.403, 0.849], [5.304, 0.5, 8.594], [8.999, 9.128, 9.31], [3.548, 9.696, 10.436], [6.657, 5.563, 0.292], [5.94, 4.862, 3.36], [0.53, 10.589, 0.199], [5.916, 2.838, 8.959], [2.447, 2.016, 9.224], [6.23, 8.477, 9.32], [7.213, 7.903, 1.075], [1.824, 4.887, 9.416], [8.698, 4.728, 2.057], [4.198, 3.383, 3.879], [7.808, 0.357, 10.34], [5.782, 1.48, 4.03], [2.083, 8.078, 1.891]]}}, "structure_relaxed_by_dft": {"cubic_cell_side_angstrom": 10.743, "positions_angstrom": {"C": [[8.792, 1.092, 0.912], [3.238, 6.275, 7.429], [5.821, 7.171, 10.612], [1.899, 1.926, 2.402], [0.079, 5.85, 6.08], [7.113, 5.069, 8.508], [6.68, 8.468, 2.852], [8.359, 6.224, 1.017], [4.352, 10.532, 1.22], [10.229, 1.26, 0.631], [2.219, 0.372, 10.257], [4.158, 2.041, 8.396], [6.578, 1.107, 2.253], [4.967, 10.675, 4.252], [7.538, 9.231, 10.483], [9.173, 7.278, 4.909], [6.241, 1.283, 9.933], [3.888, 10.672, 5.162], [2.029, 3.349, 10.535], [9.956, 7.03, 3.766], [2.227, 5.218, 5.281], [0.31, 5.242, 7.314], [9.657, 6.703, 6.128], [2.707, 8.014, 0.137], [10.218, 5.9, 8.376], [1.57, 9.778, 2.248], [10.198, 4.116, 1.411], [5.493, 5.205, 1.684], [7.16, 8.05, 7.57], [0.391, 6.134, 9.723], [3.433, 5.828, 8.956], [7.172, 4.508, 7.129], [8.515, 7.845, 8.043], [8.792, 0.125, 8.631], [6.855, 3.027, 7.22], [7.913, 0.854, 7.661], [2.905, 3.084, 2.477], [4.074, 5.254, 1.185], [1.6, 8.323, 7.958], [1.461, 4.362, 7.656], [0.95, 5.814, 4.942], [2.589, 4.93, 6.743], [3.073, 4.858, 4.286], [8.067, 1.345, 2.059], [2.639, 7.67, 7.087], [8.064, 2.19, 7.497], [3.12, 8.416, 6.029], [6.517, 4.437, 9.543], [9.412, 6.938, 7.52], [0.467, 6.369, 3.696], [0.679, 9.83, 4.681], [4.686, 9.519, 8.992], [1.138, 10.406, 3.378], [6.593, 0.322, 7.21], [2.912, 9.845, 5.71], [7.726, 4.353, 3.63], [1.542, 10.627, 5.696], [6.636, 8.039, 6.295], [10.589, 9.03, 10.259], [1.448, 1.102, 3.601], [1.193, 2.789, 7.868], [1.649, 1.229, 4.943], [1.144, 6.379, 2.309]], "H": [[8.952, 2.704, 7.865], [7.566, 6.041, 8.657], [9.635, 7.503, 2.841], [5.552, 8.118, 6.24], [4.144, 4.99, 8.862], [2.006, 2.148, 5.394], [3.64, 0.964, 5.429], [9.419, 5.216, 8.725], [5.756, 6.044, 4.387], [1.042, 10.709, 6.666], [6.65, 10.026, 6.936], [9.747, 0.667, 8.698], [0.621, 8.281, 7.45], [1.043, 2.257, 6.931], [8.11, 9.808, 4.822], [8.178, 4.926, 4.45], [3.387, 7.88, 2.781], [3.44, 4.239, 6.716], [6.27, 2.688, 6.355], [3.9, 7.955, 5.42], [10.243, 8.673, 0.502], [4.244, 6.301, 6.987], [5.859, 7.74, 3.006], [8.158, 4.69, 6.684], [6.458, 5.055, 6.494], [0.223, 2.741, 8.387], [8.619, 1.674, 2.945], [4.162, 9.077, 8.132], [10.363, 10.067, 4.85], [0.819, 8.753, 4.752], [3.957, 2.299, 7.345], [6.269, 0.84, 6.308], [7.805, 3.292, 3.891], [1.822, 9.399, 8.007]], "Si": [[2.604, 5.062, 2.471], [5.643, 10.089, 2.638], [10.394, 5.805, 0.728], [7.635, 8.397, 4.686], [3.655, 3.367, 0.793], [4.013, 6.653, 10.565], [2.574, 0.406, 1.433], [0.578, 2.697, 1.083], [1.201, 7.837, 9.72], [5.317, 1.403, 0.78], [5.266, 0.474, 8.551], [8.975, 9.095, 9.3], [3.545, 9.675, 10.439], [6.667, 5.547, 0.267], [5.95, 4.922, 3.408], [0.452, 10.738, 10.628], [5.887, 2.819, 8.896], [2.428, 2.032, 9.224], [6.218, 8.454, 9.324], [7.217, 7.898, 1.071], [1.842, 4.894, 9.438], [8.714, 4.718, 2.113], [4.177, 3.418, 3.864], [7.79, 0.357, 10.28], [5.66, 1.534, 3.88], [2.146, 8.01, 1.941]]}}, "notes_on_the_results": {"known_limit": "A later test found that the cells of amorphous C₅₁H₂₈Si₂₁ at 2.037 g/cm³ (a packing of 82) have partly unmixed. On average, Si is 40% of the atoms in a cell's richer half and 6% in the other, where a random mix would give about 27% and 15%. The means over the cells may therefore depend on their size, and needn't be a uniform film's. "}, "run_times": ["melt and quenches on learned NEPs in LAMMPS, and an anneal on PET-MAD-S 1.6, 6 runs (121 to 126 atoms): 4,216 to 7,573 s each on 4 vCPUs (AMD EPYC, Intel Xeon).", "r²SCAN+rVV10 relaxation in VASP, 5 runs (121 to 126 atoms): 393 to 686 s each on 16 vCPUs (AMD EPYC, Intel Xeon).", "r²SCAN response to a field in VASP, 3 runs (122 to 126 atoms): 1,165 to 1,721 s each on 16 vCPUs (AMD EPYC, Intel Xeon).", "r²SCAN response to a field in VASP (again, by damped steps, as the Born charges had missed their sum rule) (123 atoms): 6,641 s on 16 vCPUs (Intel Xeon).", "r²SCAN+rVV10 force constants in VASP, 3 runs (122 to 126 atoms): 359 to 765 s each on 16 vCPUs (AMD EPYC, Intel Xeon).", "r²SCAN+rVV10 elastic constants in VASP, 5 runs (121 to 126 atoms): 702 to 1,385 s each on 16 vCPUs (AMD EPYC, Intel Xeon).", "HSE06 levels in VASP, 4 runs (122 to 126 atoms): 76 to 918 s each on 16 vCPUs (AMD EPYC, Intel Xeon).", "r²SCAN optical spectrum in VASP, 4 runs (122 to 126 atoms): 368 to 1,039 s each on 16 vCPUs (AMD EPYC, Intel Xeon).", "r²SCAN response to a field in VASP, with no result: 100 s on 16 vCPUs (AMD EPYC)."]}